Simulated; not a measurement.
{"formula": "SnP", "space_group": "P-3m1", "property": "relaxed structure and formation energy", "method": {"name": "r²SCAN+rVV10", "program": "dft"}, "notes": ["A learned potential took the relaxation's first steps, and DFT finished it. No distortion of lower symmetry was looked for, except any that an order of spins or orbitals brings, so the crystal may be unstable against one.", "The values with spin–orbit coupling rest on a further run, with no atom moved. All the others leave it out.", "The hull is built from a list of measured and predicted phases of these elements, in the same method. Most of those were relaxed by a learned potential and then loosely by DFT, which in a few left the potential's cell as it was.", "The states at the Fermi level are averaged over about 0.1 eV.", "The formation energy is relative to grey Sn and black P (measured enthalpies usually start from red P or else from white P, which lies higher).", "The relaxed crystal is itself among the listed phases, one from the Materials Project."], "caution": "Some of these results are doubtful; see the notes after them.", "structure": {"cell": {"a": 4.102, "c": 6.838}, "sites": [["Sn", "2d", "1/3", "2/3", 0.1642], ["P", "2c", 0, 0, 0.3407]], "relaxed_in": "r²SCAN+rVV10", "before_relaxation": {"source": "a calculated one from the Materials Project", "space_group": "P-3m1", "cell": {"a": 4.132, "c": 6.876}, "sites": [["Sn", "2d", "1/3", "2/3", 0.1672], ["P", "2c", 0, 0, 0.342]]}}, "values": {"formation_energy_eV_per_atom": -0.007, "energy_above_hull_meV_per_atom": 57, "cohesive_energy_eV_per_atom": 3.51, "band_gap_eV": 0.0, "states_at_fermi_level_per_eV_per_atom": 0.2, "unenhanced_sommerfeld_coefficient_mJ_per_K2_per_mol_of_atoms": 0.47, "density_g_per_cm3": 4.99, "volume_Å3_per_atom": 24.91, "magnetic_order": "none", "formation_energy_with_spin_orbit_eV_per_atom": -0.001, "band_gap_with_spin_orbit_eV": 0.0, "states_at_fermi_level_with_spin_orbit_per_eV_per_atom": 0.2, "dimensions_of_bonding": 3, "is_polar": false, "nearest_neighbours_Å": {"P–P": 2.18, "Sn–P": 2.66}, "neighbours": {"Sn": "3 P at 2.66 Å and 3 Sn at 3.26 Å", "P": "1 P at 2.18 Å and 3 Sn at 2.66 Å"}, "lowest_mixture_of_other_formulas": [{"formula": "Sn4P3", "space_group": "R-3m", "share_of_atoms": 0.7, "formation_energy_eV_per_atom": -0.047, "structure_is_from": "the Materials Project"}, {"formula": "SnP2", "space_group": "Pa-3", "share_of_atoms": 0.3, "formation_energy_eV_per_atom": -0.064, "structure_is_by_analogy": true}], "energy_above_that_mixture_meV_per_atom": 46}, "measured": ["Measured on SnP (hexagonal): density 4.98 g/cm³ (298 K)."], "notes_on_the_results": {"notes": ["Through its 3 P, Sn shares corners with 6 Sn (Sn–P–Sn 101°).", "The crystal lies 57 meV per atom above another structure of this formula, one from our own calculations in space group P-3. That structure has a formation energy of −0.064 eV per atom and 25.1 Å³ per atom, and is listed with 16 atoms in its primitive cell. On its own mesh of k-points, that structure's gap is zero in r²SCAN+rVV10.", "Another structure of this formula, a measured one (COD 4343767) in space group I4mm, lies 41 meV per atom below the crystal.", "No moments survive from a start with parallel spins.", "Its electrons could fill whole bands, but these overlap the next by at least 0.92 eV."], "on_the_method": {"known_error": "On compounds with a large volume per atom in our tests, it missed measured formation enthalpies by 0.06 eV per atom and volumes by 1.7% on average. Its competing phases and elements may have used any of our builds. Put on one zero, their energies agreed within 0.13 meV per atom in nine of ten, but about one magnetic run in fifty ended in another state."}}, "run_times": {"relaxation_and_ground_state": ["The learned potential PET-MAD, first guess at the structure, which DFT may not use (4 atoms): 13 s on 4 vCPUs (AMD EPYC).", "r²SCAN+rVV10 single point, 3 runs (4 atoms): from 6 s (375 k-points, light settings) to 9 s (375 k-points, spin-polarised, light settings) on 4 vCPUs (Intel Xeon), summing to 23 s.", "r²SCAN+rVV10 relaxation (4 atoms, 450 k-points, 7 steps): 15 s on 4 vCPUs (Intel Xeon).", "r²SCAN+rVV10 relaxation (4 atoms, 2,560 k-points, 6 steps): 16 s on 16 vCPUs (Intel Xeon).", "r²SCAN+rVV10 single point with band energies (4 atoms, 450 k-points, bands at 274 k-points): 16 s on 4 vCPUs (Intel Xeon).", "r²SCAN+rVV10 single point with density of states (4 atoms, 1,728 k-points): 7 s on 16 vCPUs (Intel Xeon).", "r²SCAN+rVV10+SOC single point with density of states (4 atoms, 1,728 k-points): 12 s on 16 vCPUs (Intel Xeon).", "Together these used 14 vCPU-minutes."]}}